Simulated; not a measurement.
{"step": "Al(C2H5)2(CH3O)* → Al(C2H5)(CH3O)* + C2H5*", "face": "D0₂₃-ZrAl₃(110)", "about": "Part of a network of reactions for the thermal atomic layer deposition of ZrAl3 on itself. The slab was cut from the crystal at rev-vdW-DF2's lattice (a = 4.007, c = 17.296 Å), and is 8.6 Å thick, with its lowest 57% of atoms held and Al outermost. In rev-vdW-DF2 it had the lowest surface energy of 26 endings of 5 low-index faces that aren't polar, each in its smallest cell, at chemical potentials midway between those of the film's equilibria with its two neighbouring solids. In rev-vdW-DF2's tests of this slab with Cl, CO and an adatom, a finer k-mesh than the energies' moved an energy of adsorption by up to 0.03 eV (1.9%), a wider cell (where the site was the same) by 0.01 eV (0.7%), and more held layers by 0.05 eV (3.6%), where the percentages are of those energies' mean size. The film is taken to be this form of the crystal, though it may grow in another, or be amorphous.", "method": "Plane-wave PAW DFT in our DFT code. rev-vdW-DF2 made the structures and vibrations, from starts that learned potentials proposed, and r²SCAN+rVV10, optB88-vdW and RPBE are single points on those structures. optB88-vdW is close kin to rev-vdW-DF2, so their agreement shows little, and RPBE has no dispersion, so it binds large fragments too weakly. A star marks what is adsorbed. Each fragment is alone in its cell on a clean face, where a film that grows is crowded and rough. Energies are electronic, with no zero-point energy unless they say so. The slab is Al66Zr18, with its lowest 48 atoms held, in a cell of 1.47 nm² by 27.5 Å, with a dipole correction. Its k-mesh is 2×2 shifted for structures and 3×3 shifted for energies, which are extrapolated from a Gaussian smearing of 0.2 eV. Each energy had a search for lower electronic states. rev-vdW-DF2's also tested for a magnet, and the other methods have spin only where it found one. Wavenumbers are with the slab held still, so by the reduced mass the stretch of a bond to one of its atoms is too low, by up to about half where that atom is much the lighter. Reactants and products are each at their lowest found, and apart, from runs that aren't among those timed here. Free molecules and solids were relaxed in rev-vdW-DF2 too, in cells and meshes of their own, and each method has one cutoff for them and the slab. Atoms count as bonded within 1.22 times the sum of their covalent radii plus 0.1 Å, and hollows of different stacking aren't told apart.", "search": "The learned potential PET-MAD began 18 scans and 40 guesses with the bonds half made, and refined the lowest, which it also tried at 24 other places. Another learned potential climbed from 32 copies of the lowest tops. DFT tried 3 of the lowest paths, and a lower one may exist. Moves between sites and conformers are taken to be faster than the step. One calculator jumped between all these structures, which is the likely cause of any warning on its trajectory's energy.", "known_errors": ["Against 15 barriers of small molecules on Ru, Rh, Ir and NiAl, derived from measurements (three are those of functionals that match molecular beams, one of them RPBE), the mean absolute error was 0.41 eV (46% of the mean size) in rev-vdW-DF2, 0.50 (55%) in r²SCAN+rVV10, 0.35 (39%) in optB88-vdW and 0.16 (18%) in RPBE. On average rev-vdW-DF2 put the 7 from the gas 0.56 eV (77%) too low, the 5 splittings on the surface 0.29 eV (31%) too low and the 3 recombinations 0.28 eV (22%) too high. In rev-vdW-DF2, 29 differences between them of over 0.2 eV (0.87 on average) were 58% off, and 86% had the right sign. So rev-vdW-DF2 missed our pass mark (0.2 eV and 25%, with differences under 50% off and 85% right in sign). RPBE met it. Trends between faces are barely tested. No measured case had a halogen, a precursor or a large ligand, or was on Mo or a silicide.", "In all 26 whole reactions that were checked against tabulated enthalpies (of metal halides, carbonyls and RuO₄), all four methods put the way from the gaseous precursor to the film too far uphill, by a mean 1.6 to 1.9 eV a molecule (47% to 57% of the mean size). Their spread doesn't show this error, and how it's shared among the steps is unknown.", "A random 162 steps were searched again on PET-MAD alone, about three times as hard and from another seed. In rev-vdW-DF2 its top was over 0.1 eV lower (about 14% of a typical barrier) in 24, and that much higher in 11. Only 10 of the lower ones were converged saddles that lead to the products, and those were at most 0.5 eV lower.", "As a test of the program alone, VASP made r²SCAN+rVV10 single points on the same structures for 1099 steps of smaller fragments without spin. Its barriers differed from our DFT code's by a mean 0.004 eV (0.6% of their mean size), and by at most 0.03."], "outcome": "The top is a saddle that was converged on DFT's forces, with a negative curvature along its mode. DFT relaxations from its two sides gave the structures before and after it. Those could stop at 0.05 eV/Å, so either may be a shelf and no true minimum.", "top_above_the_reactants_eV": {"rev-vdW-DF2": 0.06, "r²SCAN+rVV10": 0.04, "optB88-vdW": 0.07, "RPBE": 0.13, "range": "0.09 eV, of values near zero (0.03 eV without RPBE)"}, "top_above_the_free_molecule_eV": {"rev-vdW-DF2": -2.01, "r²SCAN+rVV10": -2.23, "optB88-vdW": -2.02, "RPBE": -0.72, "range": "1.51 eV, 87% of their mean size (0.22 eV without RPBE)", "signs": "agree"}, "reaction_energy_eV": {"rev-vdW-DF2": -0.16, "r²SCAN+rVV10": -0.09, "optB88-vdW": -0.17, "RPBE": -0.36, "range": "0.27 eV, 138% of their mean size (0.08 eV without RPBE)", "signs": "agree"}, "rates": {"about": "By transition-state theory, at kT/h over the highest in free energy of the top and the two sides, with no tunnelling, diffusion or count of equivalent paths. Where two fragments meet, a constant is per site, and is to be multiplied by both coverages. The adsorbate's atoms vibrate harmonically on a rigid slab, with imaginary modes and those under 50 cm⁻¹ raised to that, which understates the entropy of what is loosely bound.", "°C": [200, 300, 400], "forward": {"rev-vdW-DF2_zero_point_change_to_the_top_eV": -0.01, "rev-vdW-DF2_prefactor_over_the_top_at_300_°C_per_s": "1.7e+12", "log10_rate_constant_per_s": {"rev-vdW-DF2": [11.7, 11.8, 11.9], "r²SCAN+rVV10": [11.9, 12.0, 12.0], "optB88-vdW": [11.6, 11.8, 11.8], "RPBE": [11.0, 11.2, 11.4], "range": [0.9, 0.8, 0.6], "range_without_RPBE": [0.3, 0.2, 0.2]}}, "backward": {"rev-vdW-DF2_zero_point_change_to_the_top_eV": 0.0, "rev-vdW-DF2_prefactor_over_the_top_at_300_°C_per_s": "1.9e+11", "log10_rate_constant_per_s": {"rev-vdW-DF2": [8.9, 9.3, 9.6], "r²SCAN+rVV10": [9.9, 10.1, 10.3], "optB88-vdW": [8.8, 9.2, 9.5], "RPBE": [6.1, 7.0, 7.6], "range": [3.8, 3.1, 2.7], "range_without_RPBE": [1.1, 0.9, 0.8]}}, "from_the_gas": {"about": "Of an ideal gas that is trapped at every collision, and then either leaves or takes this step, on 15 sites a nm².", "collisions_per_site_and_s_at_10_Pa": [7500.0, 6800.0, 6300.0], "log10_chance_per_collision": {"rev-vdW-DF2": [0.0, 0.0, 0.0], "r²SCAN+rVV10": [0.0, 0.0, 0.0], "optB88-vdW": [0.0, 0.0, 0.0], "RPBE": [-0.1, -0.8, -1.5], "range": [0.1, 0.8, 1.5], "range_without_RPBE": [0.0, 0.0, 0.0]}}}, "in_rev-vdW-DF2": {"apart": {"Al(C2H5)2(CH3O)*": "Al to 4 Al and 1 Zr; C to 1 Al; O to 1 Al", "Al(C2H5)(CH3O)*": "Al to 4 Al and 1 Zr; O to 1 Al", "C2H5*": "C to 1 Al"}, "along_the_path": {"before": {"eV_against_the_top_on_the_structures_mesh": -0.01, "parting_Al1–C2_Å": 2.22, "bonded": "Al to 3 Al and 1 Zr; C to 1 Al; O to 1 Al"}, "top": {"eV_against_the_top_on_the_structures_mesh": 0.0, "parting_Al1–C2_Å": 2.27, "bonded": "Al to 3 Al and 1 Zr; C to 1 Al; O to 1 Al"}, "after": {"eV_against_the_top_on_the_structures_mesh": -0.08, "parting_Al1–C2_Å": 2.96, "bonded": "Al to 4 Al and 1 Zr; C to 1 Al; O to 1 Al"}}, "at_the_top": {"bonds_to_the_slab_Å": {"Al1–Al(s)": [2.71, 2.9, 3.12], "Al1–Zr(s)": [2.96], "C2–Al(s)": [2.19], "O20–Al(s)": [1.89]}, "own_bonds_Å": {"Al1–C2": 2.27, "C2–C5": 1.54, "Al1–C9": 2.0, "C9–C12": 1.53, "Al1–O20": 1.89, "C16–O20": 1.44}, "bader_charge_e": -0.98, "bader_charges_e": {"Al1": 1.56, "C2": -0.85, "C5": 0.01, "C9": -0.63, "C12": 0.02, "C16": 0.47, "O20": -1.47}, "work_function_eV": {"clean": 4.21, "with_it": 3.78}, "d_band_centre_of_the_bonded_atoms_when_clean_eV": 1.24, "largest_move_of_a_slab_atom_Å": 0.21, "wavenumbers_cm-1": "110i 35 66 75 86 97 112 117 130 149 152 171 187 215 239 255 303 357 387 437 473 565 596 898 905 931 967 989 998 1000 1129 1137 1155 1158 1168 1216 1353 1358 1389 1391 1420 1429 1434 1441 1443 1448 1451 2868 2875 2895 2911 2917 2919 2947 2950 2957 2970 2984 2988 3014", "structure_Å": "Al1 0.00 0.00 1.42; C2 -0.29 2.16 2.07; H3 -0.98 3.01 1.86; H4 -0.89 1.62 2.83; C5 1.02 2.70 2.68; H6 0.98 3.79 2.83; H7 1.21 2.25 3.67; H8 1.90 2.49 2.06; C9 -1.02 -0.82 2.93; H10 -0.63 -0.36 3.86; H11 -2.07 -0.47 2.87; C12 -1.00 -2.34 3.06; H13 0.03 -2.74 3.08; H14 -1.51 -2.82 2.21; H15 -1.50 -2.70 3.98; C16 2.49 -0.45 3.08; H17 1.77 -0.37 3.90; H18 3.26 0.33 3.18; H19 2.98 -1.44 3.13; O20 1.82 -0.31 1.82; Zr(s) 0.05 -0.42 -1.50; Al(s) 2.47 -0.81 0.12; Al(s) -2.56 0.12 -0.35; Al(s) -0.49 2.18 -0.11"}}, "notes": ["No barrier was sought between the gas and its adsorbed state."], "run_times": ["a search for a fragment's poses with the learned potential PET-MAD (104 atoms): 1,505 s on 16 vCPUs (Intel Xeon).", "a search for a step's saddles with the learned potential PET-MAD (104 atoms): 1,599 s on 16 vCPUs (Intel Xeon).", "rev-vdW-DF2 search for a saddle and its ends in our DFT code, with the learned potential PET-MAD choosing the steps (104 atoms): 1,027 s on 16 vCPUs (Intel Xeon).", "rev-vdW-DF2 relaxation of a slab in our DFT code (84 atoms): 34 s on 16 vCPUs (Intel Xeon).", "rev-vdW-DF2 single point on a slab in our DFT code, with a search for lower electronic states, 3 runs (84 to 104 atoms): 20 to 543 s each on 16 vCPUs (AMD EPYC, Intel Xeon).", "r²SCAN+rVV10 single point on a slab in our DFT code, with a search for lower electronic states, 2 runs (84 to 104 atoms): 112 to 236 s each on 16 vCPUs (AMD EPYC, Intel Xeon).", "optB88-vdW single point on a slab in our DFT code, with a search for lower electronic states, 2 runs (84 to 104 atoms): 71 to 139 s each on 16 vCPUs (AMD EPYC, Intel Xeon).", "RPBE single point on a slab in our DFT code, with a search for lower electronic states, 2 runs (84 to 104 atoms): 30 to 52 s each on 16 vCPUs (AMD EPYC, Intel Xeon).", "searches for saddles and their ends with a learned potential, and not DFT (104 atoms): 41 s on one shared H100.", "rev-vdW-DF2 force constants of an adsorbate by finite differences in our DFT code, 4 runs (104 atoms): 494 to 882 s each on 16 vCPUs (AMD EPYC, Intel Xeon)."]}